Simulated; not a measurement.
{"formula": "La2Ni3Zn2", "space_group": "C2/m", "property": "plasma frequency and Fermi velocity", "method": {"name": "r²SCAN", "program": "The DFT code and BoltzTraP2 26.3.1", "known_error": "In our tests on 28 metals, its plasma frequencies missed the measured ones by 13% in the median and were mostly too high, most of all in the magnets Fe and FeSn, at 1.7 and 2.6 times the measured."}, "notes": ["BoltzTraP2 interpolated the bands from 1171 irreducible k-points. The sums over the Fermi surface are at 300 K, without spin–orbit coupling. The plasma frequency is Drude's, unscreened. All electrons are taken to have one mean free path λ, which isn't calculated. Correlations that make electrons heavier are left out."], "structure": {"cell": {"a": 10.061, "b": 4.24, "c": 6.426, "beta": 111.34}, "sites": [["La", "4i", 0.3952, 0, 0.6765], ["Ni", "2a", 0, 0, 0], ["Ni", "4i", 0.0966, 0, 0.6913], ["Zn", "4i", 0.2659, 0, 0.1122]], "relaxed_in": "r²SCAN", "starting_structure": "a calculated one from the Alexandria database"}, "values": {"plasma_frequency_eV": 3.29, "rms_fermi_velocity_1e5_m_per_s": 3.59, "resistivity_times_mean_free_path_1e-16_ohm_m2": 17.3, "lowest_plasma_frequency_eV": 2.78, "highest_plasma_frequency_eV": 3.73, "resistivity_times_mean_free_path_along_best_axis_1e-16_ohm_m2": 13.5, "resistivity_times_mean_free_path_along_worst_axis_1e-16_ohm_m2": 23.1}, "ground_state": {"method": "r²SCAN", "program": "dft", "energy_above_hull_meV_per_atom": 73, "magnetic_order": "none"}, "notes_on_the_results": {"notes": ["The plasma frequency is 3.73 eV along b, 3.28 at 18° from the normal to the ab plane and 2.78 at 18° from a, with a root mean square of 3.29. On their own k-mesh, these sums have 0.59 states per eV and atom at the Fermi level.", "The resistivity times λ is 13.5 × 10⁻¹⁶ Ω m² along b, 17.9 at 16° from the normal to the ab plane and 23.1 at 16° from a, with a harmonic mean of 17.3."]}, "run_times": {"this_property": ["r²SCAN single point with band energies, 5 runs (7 atoms, 392 k-points): from 15 s (bands at 466 k-points) to 28 s (bands at 164 k-points) on 16 vCPUs (Intel Xeon), summing to 1.9 min.", "BoltzTraP2, band interpolation and Boltzmann transport, 3 runs (7 atoms, 4 bands): from 3 s (164 irreducible k-points) to 6 s (1,171 irreducible k-points) on 4 vCPUs (Intel Xeon), summing to 13 s.", "Together these used 30 vCPU-minutes."]}}